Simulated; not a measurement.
{"formula": "Cs3MoF8", "space_group": "I-42m", "property": "Bader charges", "method": {"name": "r²SCAN+U (U = 2.7 eV on Mo), with Bader's analysis of the density", "program": "our DFT code", "known_error": "In our tests on over 100 crystals, our DFT code's and VASP's mean charges of an element differed by 0.01 e in the median, and by about 0.3 e at most, in perchlorates, where our DFT code's match a calculation with all the electrons."}, "notes": ["A Bader charge is not an oxidation state: in a salt it's usually smaller, and in an alloy it also counts how the atoms share the space.", "Our own script averages the atoms' charges, and gives any maximum of the density on a bond between two like atoms of a non-metal or metalloid to those atoms.", "The remaining notes are on the crystal's structure and ground state.", "The gap in r²SCAN+U may be too narrow, but a U on Mo or W can also open a gap in a crystal that is really a metal.", "r²SCAN+U can choose the wrong magnetic order, or give one to a crystal that really has none.", "A U can give moments to a compound with one d electron that really has none, as it does the metal SrVO₃, and VO₂, whose ions really pair."], "caution": "The crystal's structure or ground state is in some doubt; see the notes after the results.", "structure": {"cell": {"a": 7.113, "c": 9.076}, "sites": [["Cs", "2a", 0, 0, 0], ["Cs", "4d", 0, 0.5, 0.25], ["Mo", "2b", 0, 0, 0.5], ["F", "8i", 0.1159, 0.1159, 0.3223], ["F", "8i", 0.1919, 0.1919, 0.5654]], "relaxed_in": "r²SCAN+U (U = 2.7 eV on Mo)", "starting_structure": "a calculated one from the Alexandria database"}, "values": {"mean_charges_e": {"Cs": 0.93, "Mo": 2.96, "F": -0.72}, "mean_basin_volumes_Å3": {"Cs": 35.8, "Mo": 8.5, "F": 14.2}}, "ground_state": {"method": "r²SCAN+U", "program": "our DFT code", "energy_above_hull_meV_per_atom": 10, "magnetic_order": "ferromagnetic", "kind_of_order_is_decided_in_this_method": false}, "notes_on_the_results": {"notes": ["The remaining notes are on the crystal's structure and ground state.", "The crystal lies 10 meV per atom above another structure of this formula, one built by analogy with a form of K₃TaF₈, in space group Cmc2_1.", "The magnetic order is undecided, since the lowest states are too close to rank with confidence.", "The gap depends on the order: in r²SCAN+U and on the same k-points, another state, with opposed spins and no net moment, has a gap that is 0.13 eV wider."]}, "run_times": {"this_property": ["Our DFT code, r²SCAN+U single point with Bader charges (12 atoms, 192 k-points, spin-polarised): 99 s on 4 vCPUs (Intel Xeon)."]}}